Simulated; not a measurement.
{"formula": "RbEuGeS4", "space_group": "P2_1", "property": "orbital make-up of the electronic states", "method": {"name": "r²SCAN+rVV10, with Löwdin's projections of the states", "program": "our DFT code", "known_error": "In our tests on 61 crystals, our DFT code and VASP agreed within 0.05 eV on a centre and 1 point on a share nine times in ten, but another choice of orbitals often changes a share by 10 to 60% of itself, and typically moves a centre by 0.1 eV, or by 0.3 for an early metal's d and 0.7 for a metal's p."}, "notes": ["Our DFT code projects the states on free atoms' orbitals, made orthogonal by Löwdin's method, and our own script averages over energy, so counts and shares are approximate.", "A shell's centre is the mean energy of the middle 80% of its filled states, over all its element's atoms, and its marks are the means around their 10% and 90% points. Its count includes its share of the bonds, so a formally empty shell has one too.", "Densities of states are of both spins, and are converged to about 5%, except beside narrow peaks and in dips. Those at the Fermi level are averaged over about 0.1 eV, so beside a steep edge they take in its tail.", "The empty d shell of Rb isn't projected on, though those of Ca, Sr and Ba are. So the other atoms' figures take in part of that weight, and can read up to about a fifth higher than they would beside one of those three.", "The rest of the states lies in shells that aren't named, such as most elements' outer s, or in no orbital, as between the atoms. Most metals' empty p shells aren't projected on, so their neighbours' counts and shares take in part of that weight.", "The d shell of Eu is wide enough to take in part of the neighbours' states, so its weight in the filled states and at the Fermi level can be too high.", "These states are calculated without spin–orbit coupling, which would split Eu 4f and Rb 4p.", "The remaining notes are on the crystal's structure and ground state.", "r²SCAN can make the volume of a compound of divalent Eu 5% too small. It also binds trivalent Eu too weakly, by about 0.6 eV for each Eu atom beyond its usual error, in our test against measurement."], "caution": "The crystal's structure or ground state is in some doubt; see the notes after the results.", "structure": {"cell": {"a": 6.6, "b": 6.714, "c": 8.886, "beta": 108.33}, "sites": [["Rb", "2a", 0.2349, 0, 0.4366], ["Eu", "2a", 0.2644, 0.0312, 0.9444], ["Ge", "2a", 0.2858, 0.4859, 0.1773], ["S", "2a", 0.0732, 0.4299, 0.9332], ["S", "2a", 0.0922, 0.4854, 0.3369], ["S", "2a", 0.4694, 0.748, 0.7797], ["S", "2a", 0.4821, 0.7583, 0.2024]], "relaxed_in": "r²SCAN+rVV10", "starting_structure": "a calculated one from the Materials Project"}, "values": {"filled_shells": {"Rb 4p": {"electrons_per_atom": 6.0, "centre_eV": -10.01, "lower_mark_eV": -10.1, "upper_mark_eV": -9.9}, "Eu 5d": {"electrons_per_atom": 1.7, "centre_eV": null, "lower_mark_eV": null, "upper_mark_eV": -0.9}, "Eu 4f": {"electrons_per_atom": 6.4, "centre_eV": -1.06, "lower_mark_eV": -1.6, "upper_mark_eV": -0.6}, "Ge 4s": {"electrons_per_atom": 1.1, "centre_eV": -9.75, "lower_mark_eV": -13.7, "upper_mark_eV": -6.5}, "Ge 4p": {"electrons_per_atom": 2.2, "centre_eV": null, "lower_mark_eV": null, "upper_mark_eV": -2.8}, "S 3p": {"electrons_per_atom": 4.7, "centre_eV": -1.81, "lower_mark_eV": -4.3, "upper_mark_eV": -0.6}}, "states_at_the_fermi_level_per_eV_per_atom": 0.3, "mean_states_per_eV_per_atom_in_ranges_from_the_fermi_level": {"−1.5 to 0 eV": 1.45, "−0.3 to 0 eV": 0.24, "0 to 0.3 eV": 0.46, "0 to 1.5 eV": 0.094}, "shares_at_the_fermi_level_percent": {"Eu 4f": 57, "S 3p": 39, "Eu 5d": 2, "the rest": 2}, "states_at_the_fermi_level_per_eV_per_atom_of_its_element": {"Eu 5d": 0.038, "Eu 4f": 1.2, "Ge 4s": 0.002, "Ge 4p": 0.005, "S 3p": 0.2}}, "ground_state": {"method": "r²SCAN+rVV10", "program": "our DFT code", "energy_above_hull_meV_per_atom": 15, "magnetic_order": "ferromagnetic", "kind_of_order_is_decided_in_this_method": false}, "notes_on_the_results": {"notes": ["Part of Eu 5d lies far down, among the s bands, which pull its lower mark down to −12.2 eV, and can pull its centre too, which comes out at −4.06 eV, so neither is given as a value.", "Part of Ge 4p lies far down, among the s bands, which pull its lower mark down to −12.0 eV, and can pull its centre too, which comes out at −6.06 eV, so neither is given as a value.", "Energies are from the Fermi level, and states are counted down to −12 eV, or −17 for Rb 4p, Eu 5d, Ge 4s, Ge 4p and S 3p. A shell may have gaps between its marks, so its centre is a mean and needn't be a level. Weight in a distant band can pull a mark far out, and the centre too.", "Within 1.5 eV of the Fermi level the density of states, per eV and atom and averaged over about 0.1 eV, is highest (2.29) at −0.85 eV. It stays above half of that from −1.73 to −0.43 eV, which reaches beyond those 1.5 eV. Within 1.5 eV of the Fermi level it is lowest (0.000) at the upper end of that range.", "The remaining notes are on the crystal's structure and ground state.", "Its Eu has a moment of about 6 μB, which marks it as trivalent, or nearly so. The real trivalent ion has no moment in its ground state, since its orbital moment, which is left out here, cancels its spin. r²SCAN+rVV10 also puts its one empty majority-spin 4f level at or just above the Fermi level, which closes any real gap or makes it far too narrow.", "The magnetic order is undecided, since the lowest states are too close to rank with confidence.", "r²SCAN puts europium's filled 4f states too high, which often closes a gap, and then makes its magnetic order unreliable. In that functional the crystal's electrons nearly fill whole bands, so the real one may well be a semiconductor.", "r²SCAN+rVV10 can choose the wrong magnetic order in a metal."]}, "run_times": {"this_property": ["Our DFT code, r²SCAN+rVV10 single point with density of states (14 atoms, 180 k-points, 880-point k-mesh for the density of states, spin-polarised): 8.1 min on 16 vCPUs (Intel Xeon)."]}}